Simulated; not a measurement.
{"formula": "C18H38Cl4CrO4Zn2", "space_group": "P-1", "property": "Bader charges", "method": {"name": "r²SCAN+rVV10, with Bader's analysis of the density", "program": "our DFT code", "known_error": "In our tests on over 100 crystals, our DFT code's and VASP's mean charges of an element differed by 0.01 e in the median, and by about 0.3 e at most, in perchlorates, where our DFT code's match a calculation with all the electrons."}, "notes": ["Sites are numbered by element in the order of the structure's list, and are given only where an element's atoms differ by 0.05 e or more.", "A Bader charge is not an oxidation state: in a salt it's usually smaller, and in an alloy it also counts how the atoms share the space.", "Our own script averages the atoms' charges, and gives any maximum of the density on a bond between two like atoms of a non-metal or metalloid to those atoms.", "The remaining notes are on the crystal's structure and ground state.", "Without a U, the gap in r²SCAN+rVV10 of a compound with moments on an open d shell can be several times too narrow.", "r²SCAN+rVV10 can choose the wrong magnetic order, or give one to a crystal that really has none."], "caution": "The crystal's structure or ground state is in some doubt; see the notes after the results.", "values": {"mean_charges_e": {"Cr": 1.45, "Zn": 1.05, "H": 0.03, "C": 0.14, "O": -1.12, "Cl": -0.7}, "charges_of_unlike_sites_e": {"H1": 0.03, "H2": 0.06, "H3": 0.0, "H4": -0.02, "H5": 0.02, "H6": 0.06, "H7": -0.02, "H8": 0.0, "H9": 0.06, "H10": 0.01, "H11": 0.04, "H12": 0.01, "H13": 0.06, "H14": 0.03, "H15": 0.08, "H16": 0.03, "H17": 0.04, "H18": 0.04, "H19": 0.03, "C1": 0.43, "C2": -0.39, "C3": 0.01, "C4": 0.43, "C5": 0.4, "C6": 0.0, "C7": 0.41, "C8": 0.01, "C9": 0.0}, "mean_basin_volumes_Å3": {"Cr": 10.9, "Zn": 13.9, "H": 6.7, "C": 8.9, "O": 11.5, "Cl": 29.2}}, "structure": {"cell": {"a": 7.568, "b": 8.896, "c": 10.517, "alpha": 68.45, "beta": 70.27, "gamma": 77.24}, "sites": [["Cr", "1a", 0, 0, 0], ["Zn", "2i", 0.1277, 0.9234, 0.303], ["H", "2i", 0.0226, 0.5976, 0.2239], ["H", "2i", 0.053, 0.6286, 0.0401], ["H", "2i", 0.0325, 0.7656, 0.5721], ["H", "2i", 0.1015, 0.6297, 0.4711], ["H", "2i", 0.1554, 0.3158, 0.1704], ["H", "2i", 0.1828, 0.5929, 0.756], ["H", "2i", 0.2732, 0.718, 0.4918], ["H", "2i", 0.2566, 0.4562, 0.9044], ["H", "2i", 0.2665, 0.0522, 0.4837], ["H", "2i", 0.2569, 0.3448, 0.3963], ["H", "2i", 0.2878, 0.1779, 0.6821], ["H", "2i", 0.3728, 0.439, 0.6049], ["H", "2i", 0.3535, 0.2305, 0.0574], ["H", "2i", 0.3957, 0.4773, 0.1415], ["H", "2i", 0.4138, 0.1102, 0.8128], ["H", "2i", 0.4251, 0.6891, 0.8677], ["H", "2i", 0.5027, 0.0301, 0.3727], ["H", "2i", 0.5102, 0.3758, 0.7259], ["H", "2i", 0.5026, 0.2944, 0.3802], ["C", "2i", 0.0498, 0.3688, 0.8588], ["C", "2i", 0.1321, 0.7413, 0.477], ["C", "2i", 0.2152, 0.4648, 0.8119], ["C", "2i", 0.2999, 0.2553, 0.1586], ["C", "2i", 0.3146, 0.2059, 0.7663], ["C", "2i", 0.3706, 0.378, 0.7163], ["C", "2i", 0.3659, 0.1041, 0.3805], ["C", "2i", 0.3876, 0.2817, 0.3455], ["C", "2i", 0.4273, 0.3455, 0.183], ["O", "2i", 0.1379, 0.2031, 0.8797], ["O", "2i", 0.2941, 0.0992, 0.2702], ["Cl", "2i", 0.1158, 0.8978, 0.7703], ["Cl", "2i", 0.2772, 0.8682, 0.0825]], "relaxed_in": "r²SCAN+rVV10", "starting_structure": "a measured one from the Crystallography Open Database"}, "ground_state": {"method": "r²SCAN+rVV10", "program": "our DFT code", "energy_above_hull_meV_per_atom": 153, "magnetic_order": "ferromagnetic", "kind_of_order_is_decided_in_this_method": false}, "notes_on_the_results": {"notes": ["The remaining notes are on the crystal's structure and ground state.", "Its volume ends 7% smaller than in the measured structure from which it began. The calculation leaves out thermal and zero-point expansion.", "The magnetic order is undecided, since the lowest states are too close to rank with confidence. The spins lie 7.6 Å or more apart and hardly couple, so they would be paramagnetic at all but the lowest temperatures."]}, "run_times": {"this_property": ["Our DFT code, r²SCAN+rVV10 single point with Bader charges (67 atoms, 90 k-points, spin-polarised): 99 s on 16 vCPUs (AMD EPYC)."]}}